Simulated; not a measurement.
{"formula": "LiMn3S6", "space_group": "C2/m", "property": "Bader charges", "method": {"name": "r²SCAN, with Bader's analysis of the density", "program": "our DFT code", "known_error": "In our tests on over 100 crystals, our DFT code's and VASP's mean charges of an element differed by 0.01 e in the median, and by about 0.3 e at most, in perchlorates, where our DFT code's match a calculation with all the electrons."}, "notes": ["A Bader charge is not an oxidation state: in a salt it's usually smaller, and in an alloy it also counts how the atoms share the space.", "Our own script averages the atoms' charges, and gives any maximum of the density on a bond between two like atoms of a non-metal or metalloid to those atoms.", "Electrons between the atoms, as in an electride, count as an atom's unless the density has a maximum there.", "The remaining notes are on the crystal's structure and ground state.", "r²SCAN can give a metal moments that are too large, or that the real one lacks, and can choose the wrong order."], "caution": "The crystal's structure or ground state is in some doubt; see the notes after the results.", "values": {"mean_charges_e": {"Li": 0.9, "Mn": 1.36, "S": -0.83}, "mean_basin_volumes_Å3": {"Li": 3.7, "Mn": 9.3, "S": 26.1}}, "structure": {"cell": {"a": 6.006, "b": 10.175, "c": 6.508, "beta": 108.87}, "sites": [["Li", "2a", 0, 0, 0], ["Mn", "2d", 0, 0.5, 0.5], ["Mn", "4h", 0, 0.1648, 0.5], ["S", "4i", 0.2192, 0, 0.7249], ["S", "8j", 0.2433, 0.3326, 0.709]], "relaxed_in": "r²SCAN", "starting_structure": "a calculated one, made by putting other elements into a structure from the Materials Project or the Crystallography Open Database and relaxing it with the learned potential PET-OMat"}, "ground_state": {"method": "r²SCAN", "program": "our DFT code", "energy_above_hull_meV_per_atom": 16, "magnetic_order": "ferromagnetic"}, "notes_on_the_results": {"notes": ["The remaining notes are on the crystal's structure and ground state.", "The ground state's bands, in r²SCAN, touch or overlap only slightly, and that functional can close a real gap."]}, "run_times": {"this_property": ["Our DFT code, r²SCAN single point with Bader charges (10 atoms, 240 k-points, spin-polarised): 24 s on 16 vCPUs (Intel Xeon)."]}}